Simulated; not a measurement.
{"property": "capture of carriers at a defect's level", "host": "wurtzite GaN", "formula": "GaN", "space_group": "P6_3mc", "defect": "As on a site of N next to Be on a site of Ga", "symbol": "As_N–Be_Ga", "level": "(+3/+2)", "method": "Every value is calculated by DFT, and not measured, in our plane-wave PAW DFT code. Each is under its method's name: the screened hybrid HSE06; DD-r²SCAN, which is r²SCAN with a share of 1/ε∞ = 0.184 of unscreened exact exchange; the middle-range hybrid HISS; or plain r²SCAN, whose gap is too narrow. The cell has 156 sites, on r²SCAN's lattice, with one mean-value k-point and smooth cutoffs centred on 480 eV (HSE06 and HISS) and 510 eV (DD-r²SCAN and r²SCAN). Each charge's start came from a search of many sites, shapes and spins in r²SCAN and HSE06, on an earlier build. HSE06 relaxed those starts. To find two states that a downhill path joins, one charge's structure is then given the other charge and relaxed. Each method relaxed both states at those spins, and followed each along the line through the minima, with closed shells kept unpolarised. Lower electronic states were searched for at both minima's structures, and not at the other points. The points take a looser SCF tolerance than the default, which moved a test's energy by under 0.2 meV. Where the carrier leaves its orbital on the defect, the difference of the two curves is extended as a straight line. Levels have Kumagai and Oba's correction (Phys. Rev. B 89, 195205), and count from that method's own band edges. The ions beyond the cell are added, as a second vibration that a point charge displaces, to the relaxation energies, Huang–Rhys factors, light, barriers and cross-sections. Cross-sections follow Alkauskas, Yan and Van de Walle (Phys. Rev. B 90, 075202), on each method's anharmonic curves. All take HSE06's electron–phonon coupling with the bands within 26 meV of the edge, uncorrected for the cell's charge, and a point charge's Sommerfeld factor at HSE06's harmonic mean mass. That analysis is by our own code. There is no spin–orbit coupling, dispersion term, vibrational entropy or narrowing of the gap by vibrations.", "lab_check": {"result": "This kind missed most of the marks that were set before it was compared with measurements. Only its levels passed. The figures are HSE06's, mostly for Si, Ge and GaN, and no gate oxide or silicon nitride was checked.", "levels": "Passed in HSE06 and DD-r²SCAN, and missed in the other two. 55 of 57 were found, and missed by 0.13 eV on average (10% of the gap), and by up to 0.67. DD-r²SCAN's missed by 0.13, HISS's by 0.18 and r²SCAN's by 0.28. Differences within a host missed by 0.14 eV, which is 90% of their mean size, though those over 0.2 eV had the right sign in 93% of pairs. The only three in oxides (Ga₂O₃ and ZnO) were all about 0.4 eV too shallow (34 to 71% of their depth). HSE06's gaps of GaN and AlN are 8% too narrow, and the other hybrids' 5 to 16% too wide. Oxides' gaps may be further off.", "relaxation_energies": "Missed. 20 were too large by 0.17 eV on average (53% of the measured mean), as an offset and not a factor, and the other hybrids' were larger still. In GaN about 0.07 eV of that comes from how the measured ones are defined. Changes within a host were good to 28%, and those over 0.1 eV had the right sign in 96% of pairs. Ten phonon energies were 37% too low, largely as they leave out the ions beyond the cell.", "light": "Missed. All 16 energies were too low, by 0.45 eV on average (17%; DD-r²SCAN's missed by 12% and HISS's by 11%) and by up to 1.3 in ZnO, though changes over 0.2 eV within a host all had the right sign. Ten widths in GaN were within 11% on average, but their order was unreliable.", "cross_sections": "Missed badly. 30 of 44 got a value. The 16 that release under three times their relaxation energy were off by a median factor of 10, and by up to 10⁵. The other 14 were off by a median factor of about 6,000, and by up to 10¹⁰ or more, nearly all too low, as were all 7 at attractive centres.", "barriers": "Missed. The cross-sections' own had a value for only 11, which missed by 0.02 eV on average, or as much as their size. Of the 16 classical barriers on the curves, 8 were under 0.1 eV, and the rest were 0.12 to 2.3 eV. So a high barrier or a small cross-section here doesn't show that the real capture is slow."}, "known_error": "A random sample, of 69 levels of 25 defects, was repeated in HSE06 in a cell about twice as large, at one k-point. In gaps over 2 eV the levels moved by 0.3% of the gap on average, the relaxation energies by 1.5% of their mean and the barriers by 5% of theirs. In narrower gaps those were 1.3%, 7% and 27%, the last mostly in a few cases. Cross-sections typically moved under twofold, but at worst by over 10⁵ (in Ge). By the later, fuller set of those repeats, about one in nine distances between the minima, and one in seven Huang–Rhys factors, moved by 10% or more. Searching 26 crossings in all coordinates changed their barriers by about 20% of their mean, and lowered 5 by over 0.1 eV. In a small cell, VASP's HSE06 repeated 172 sums of the two relaxation energies to 0.3% of their mean in the wider gaps, and to 0.5% in the narrower. In one more it ended in another electronic state, and was 55% higher. A barrier that rests on an extended curve is rough. Searching 61 defects again, with three times the random moves, found a lower state at 7 of their 183 stable charges (4%).", "definitions": "Q is the mass-weighted distance along the straight line from the higher charge's minimum (x = 0) to the lower's (x = 1). A charge's relaxation energy is its energy at the other's structure above its own minimum. Its phonon energy is from the cell's curvature along Q about that minimum, and its Huang–Rhys factor counts the phonons in its relaxation. A barrier on the curves is the least classical energy at which the two states meet, with the carrier at its band's edge. Tunnelling or a crossing off the line can make a real activation energy far lower, and a repulsive centre's field adds to it. Marcus's is (released − λ)²/4λ, for the mean relaxation energy λ, where the two are within twofold. A capture is inverted if it releases more than the final charge's relaxation energy. Light's energies are vertical ones, between the level and that band's edge. They're given where they lie in the gap and both charges keep the carrier on the defect, and don't show that it glows. A width is at half height, for a Gaussian. It takes one vibration along the line for all those in the cell, and so is narrower than they would give wherever soft and stiff ones both take part. A cross-section is for direct capture by many phonons alone, into one final structure, and is the coefficient over √(3kT/m), with the density-of-states mass. It leaves out capture through excited or hydrogen-like states, other vibrations, Auger capture and light, so a real one can be far larger. The carrier is taken to be in its band, though many oxides trap holes by themselves. A host's atom between the sites, with an empty site beside it, has sometimes just swung aside by about 1 Å, with its bonds whole. A small v is a vacancy.", "notes_with_values_in_HSE06_unless_they_name_another_method": ["Some of these results are doubtful; see the notes after them."], "band_gap_eV": {"HSE06": 3.21, "DD-r²SCAN": 3.69, "HISS": 4.06, "r²SCAN": 2.36}, "level_above_valence_band_eV": {"HSE06": 0.31, "DD-r²SCAN": 0.34, "HISS": 0.49, "r²SCAN": -0.37}, "distance_between_the_minima_u½Å": {"HSE06": 6.79, "DD-r²SCAN": 6.91, "HISS": 6.94, "r²SCAN": 6.1}, "longest_move_of_an_atom_Å": {"HSE06": 0.56, "DD-r²SCAN": 0.56, "HISS": 0.56, "r²SCAN": 0.53}, "part_of_each_relaxation_energy_from_ions_beyond_the_cell_eV": 0.14, "states": [{"charge": 3, "net_spin_μB": 0, "structure_in_HSE06": "One Be lies between the sites, with 4 N at 1.69 to 1.87 Å, 1 As at 2.23 Å and 3 Ga at 2.40 to 2.54 Å. One As lies 0.99 Å from a 4-fold site of N, with 2 N at 2.00 Å, 1 Be at 2.23 Å and 3 Ga at 2.64 to 2.71 Å. A 4-fold site of Ga is empty, 1.21 Å from the Be and 1.03 Å from the As. Those two atoms are 2.23 Å apart.", "relaxation_is_a_rough_one_from_an_extended_curve_in": "r²SCAN", "relaxation_energy_eV": {"HSE06": 1.11, "DD-r²SCAN": 1.02, "HISS": 1.2, "r²SCAN": 0.86}, "phonon_energy_meV": {"HSE06": 30, "DD-r²SCAN": 29, "HISS": 33, "r²SCAN": 26}, "Huang_Rhys_factor": {"HSE06": 34.0, "DD-r²SCAN": 31.0, "HISS": 34.0, "r²SCAN": 29.0}}, {"charge": 2, "net_spin_μB": 1, "structure_in_HSE06": "One Be lies 0.72 Å from a 4-fold site of Ga, with 3 N at 1.69 to 1.74 Å and 1 As at 2.23 Å. One As lies 0.58 Å from a 4-fold site of N, with 1 N at 1.96 Å, 1 Be at 2.23 Å and 3 Ga at 2.30 to 2.58 Å. Those two atoms are 2.23 Å apart. Of the host's other atoms, these have drawn apart: Ga–N from 1.95 to 2.80 Å.", "relaxation_energy_eV": {"HSE06": 1.43, "DD-r²SCAN": 1.57, "HISS": 1.81, "r²SCAN": 1.33}, "phonon_energy_meV": {"HSE06": 24, "DD-r²SCAN": 25, "HISS": 28, "r²SCAN": 21}, "Huang_Rhys_factor": {"HSE06": 56.0, "DD-r²SCAN": 59.0, "HISS": 60.0, "r²SCAN": 59.0}}], "electron_capture": {"reaction": "As_N–Be_Ga(+3) + e⁻ → As_N–Be_Ga(+2)", "centre": "attractive", "energy_released_eV": {"HSE06": 2.91, "DD-r²SCAN": 3.35, "HISS": 3.56, "r²SCAN": 2.73}, "barrier_rests_on_an_extended_curve_in": "HSE06", "barrier_on_the_curves_eV": {"DD-r²SCAN": "not found, as too few points count", "HISS": "not found, as too few points count"}, "Marcus's_barrier_eV": {"HSE06": 0.53, "DD-r²SCAN": 0.81, "HISS": 0.71, "r²SCAN": 0.61}, "emitted_light_eV": {"HSE06": 1.47, "DD-r²SCAN": 1.78, "HISS": 1.76, "r²SCAN": 1.41}, "its_width_at_0_K_eV": {"HSE06": 0.34, "DD-r²SCAN": 0.35, "HISS": 0.36, "r²SCAN": 0.35}, "doubts_on_the_cross_section": "An attractive centre often captures much faster through its hydrogen-like states.", "direct_multiphonon_cross_section_at_300_K_cm²": {"HSE06": "under 1e-24", "r²SCAN": 1.3e-24}, "in_HSE06": {"coupling_eV_per_u½Å": 0.0012, "coupling_taken_at": "As_N–Be_Ga(+2)", "Sommerfeld_factor_at_300_K": 22.0}}, "hole_capture": {"reaction": "As_N–Be_Ga(+2) + h⁺ → As_N–Be_Ga(+3)", "centre": "repulsive", "energy_released_eV": {"HSE06": 0.31, "DD-r²SCAN": 0.34, "HISS": 0.49, "r²SCAN": -0.37}, "Marcus's_barrier_eV": {"HSE06": 0.18, "DD-r²SCAN": 0.18, "HISS": 0.17, "r²SCAN": 0.49}, "absorbed_light_that_frees_the_carrier_eV": {"HSE06": 1.74, "DD-r²SCAN": 1.91, "HISS": 2.3, "r²SCAN": 0.96}, "doubts_on_the_cross_section": "A point charge overstates the repulsion of so heavy or weakly screened a carrier.", "direct_multiphonon_cross_section_at_300_K_cm²": {"HSE06": 4.2e-24, "DD-r²SCAN": 7.2e-24, "HISS": 1.4e-24, "r²SCAN": "under 1e-24"}, "its_range_among_the_hybrids_in_decades": 0.7, "in_HSE06": {"coupling_eV_per_u½Å": 0.019, "coupling_taken_at": "As_N–Be_Ga(+3)", "Sommerfeld_factor_at_300_K": 7.2e-05, "coefficient_at_300_K_cm³_per_s": 4.3e-17, "cross_section_cm²": {"150 K": "under 1e-24", "450 K": 8.5e-22}}}, "agreement_between_methods": {"the_level_lies": {"in the gap's lower half": "HSE06, DD-r²SCAN and HISS", "outside the gap": "r²SCAN"}, "the_lower_barrier_on_the_curves_is": {"the hole's": "HSE06 and r²SCAN"}, "the_electron's_capture_is": {"inverted": "HSE06, DD-r²SCAN, HISS and r²SCAN"}, "the_hole's_capture_is": {"not inverted": "HSE06, DD-r²SCAN, HISS and r²SCAN"}, "range_of_λ_among_the_hybrids_as_percent_of_its_mean": 17}, "atoms_in_HSE06": {"orbital_that_takes_the_carrier": "By Löwdin's projections at x = 0.4 and one k-point, which can make like atoms differ, it has 35% on As1 (mostly p), 15% on N1 (mostly p), 8% on Ga4 (mostly p) and 6% on N6 (mostly p), and 5% on the half of the atoms that is furthest from the defect.", "bonds_and_near_distances_that_change_most_Å_from_+3_to_+2": ["N1–As1 2.001 → 2.956", "N4–Be1 1.869 → 2.562", "Ga3–Be1 2.543 → 3.009", "Ga2–N1 2.399 → 1.941", "Ga3–N2 2.390 → 2.797", "Ga4–As1 2.641 → 2.297"], "columns": "atom | place at x = 0, in Å from the defect's middle | move to x = 1, in Å | moments at x = 0 and 1, in μB | Bader charges likewise", "nearest_atoms": ["Be1 | 0.00 -0.23 -1.12 | 0.19 0.11 0.49 | 0.00 0.01 | 1.71 1.71", "As1 | 0.00 0.23 1.06 | -0.28 -0.07 0.47 | 0.00 0.43 | 0.33 -0.10", "N1 | 1.35 0.75 -0.32 | 0.22 0.10 -0.34 | 0.00 0.02 | -1.67 -1.85", "N2 | -1.35 0.75 -0.33 | 0.11 -0.04 0.24 | 0.00 0.03 | -1.67 -1.65", "N3 | 0.00 -1.88 -0.76 | 0.04 0.08 0.09 | 0.00 0.01 | -1.85 -1.85", "N4 | 0.00 -0.05 -2.98 | 0.04 0.03 -0.20 | 0.00 0.00 | -1.83 -1.70", "Ga1 | 0.01 -2.06 -2.67 | 0.01 0.15 0.06 | 0.00 0.00 | 1.68 1.69", "Ga2 | 1.63 0.93 -2.70 | 0.03 0.00 0.10 | 0.00 0.00 | 1.66 1.69", "Ga3 | -1.63 0.93 -2.70 | 0.07 -0.03 -0.16 | 0.00 0.00 | 1.66 1.64", "Ga4 | -1.80 1.15 2.77 | -0.11 -0.03 0.07 | 0.00 0.01 | 1.55 1.50", "Ga5 | 1.81 1.14 2.78 | 0.02 -0.09 -0.08 | 0.00 0.06 | 1.55 1.55", "N5 | 1.62 2.86 2.03 | -0.03 -0.07 -0.05 | 0.00 0.08 | -1.66 -1.64", "N6 | -3.14 0.01 2.03 | -0.16 0.00 0.04 | 0.00 0.02 | -1.65 -1.67", "N7 | -1.61 -2.79 1.96 | -0.01 0.02 0.01 | 0.00 0.08 | -1.67 -1.65"]}, "curves_in_HSE06": {"columns": "x | Q in u½Å | the cell's energy in eV above its own minimum, of As_N–Be_Ga(+3) | of As_N–Be_Ga(+2). Brackets mark a point that the curve leaves out, as one charge's electrons are changing their state there or before it, and a dash one that wasn't obtained.", "points": ["-0.49 | -3.36 | 2.681 | –", "-0.40 | -2.72 | 1.461 | (3.361)", "-0.29 | -1.97 | 0.627 | (2.400)", "-0.22 | -1.51 | 0.326 | 2.012", "0.00 | 0.00 | 0.000 | 1.288", "0.20 | 1.36 | 0.134 | 0.864", "0.40 | 2.72 | 0.398 | 0.519", "0.60 | 4.07 | 0.666 | 0.269", "0.80 | 5.43 | 0.852 | 0.095", "1.00 | 6.79 | 0.966 | 0.000", "1.27 | 8.63 | (1.371) | 0.308", "1.37 | 9.31 | (1.690) | 0.613", "1.54 | 10.46 | (2.514) | 1.423", "1.70 | 11.57 | (3.727) | 2.630"]}, "host_crystal": {"primitive_cell_Å": ["3.1839 0.0000 0.0000", "-1.5920 2.7574 0.0000", "0.0000 0.0000 5.1846"], "supercell_matrix": [[3, -1, 1], [-2, -3, 2], [1, -2, -2]], "nearest_image_Å": 12.6, "means_over_directions_in_r²SCAN": {"optical_permittivity": 5.43, "static_permittivity": 9.95, "mean_longitudinal_optical_phonon_meV": 91}, "masses_of_one_band_and_valley_in_HSE06": {"electron": {"density_of_states": 0.2, "harmonic_mean": 0.2}, "hole": {"density_of_states": 1.4, "harmonic_mean": 0.51}}}, "notes_on_the_results": {"notes_with_values_in_HSE06_unless_they_name_another_method": ["In As_N–Be_Ga(+3), Be has left its site.", "As_N–Be_Ga(+3) is never the lowest charge (a negative U), by at least 0.12 eV: +4 and +2 are equal at 0.26 eV from the valence band's edge.", "The search for starts, in HSE06 or r²SCAN, met a state a little under its own lowest As_N–Be_Ga(+3), at this charge or another, in which the host had rearranged further or another defect had formed. That state wasn't taken as a start.", "At the other charge's structure As_N–Be_Ga(+3) has a lower electronic state than the one whose values are given: by 0.20 eV in HSE06 (net spin 2 μB), 0.25 eV in DD-r²SCAN (net spin 2 μB) and 0.25 eV in HISS (net spin 2 μB).", "This As_N–Be_Ga(+2) lies 0.16 eV above the lowest that was found at that charge, and so is metastable. The level between the two charges' lowest states is at 0.14 eV from the valence band's edge.", "The search for starts, in HSE06 or r²SCAN, met a state a little under its own lowest As_N–Be_Ga(+2), at this charge or another, in which the host had rearranged further or another defect had formed. That state wasn't taken as a start.", "In HISS the carrier changes its orbital on the defect between the minima. The curves keep to one orbital, so barriers beyond that change are less sure.", "In r²SCAN the level lies outside the gap, so one of the two charges would give up its carrier to a band."]}, "run_times": ["HSE06 relaxation and search for lower electronic states in our DFT code, 4 runs (156 atoms): 25 to 44 s each on one H100.", "HSE06 in our DFT code: both charges' relaxations, the points of both curves, and the searches for lower electronic states (156 atoms): 263 s on one H100.", "HSE06 relaxation of the perfect supercell, and band edges in the primitive cell, in our DFT code (156 atoms): 19 s on one H200.", "HSE06 electron–phonon couplings with the band edges in our DFT code (156 atoms): 147 s on one H100.", "DD-r²SCAN in our DFT code: both charges' relaxations, the points of both curves, and the searches for lower electronic states (156 atoms): 321 s on one H100.", "DD-r²SCAN relaxation of the perfect supercell, and band edges in the primitive cell, in our DFT code (156 atoms): 17 s on one H200.", "HISS in our DFT code: both charges' relaxations, the points of both curves, and the searches for lower electronic states (156 atoms): 442 s on one H100.", "HISS relaxation of the perfect supercell, and band edges in the primitive cell, in our DFT code (156 atoms): 28 s on one H200.", "r²SCAN in our DFT code: both charges' relaxations, the points of both curves, and the searches for lower electronic states (156 atoms): 1,407 s on 32 vCPUs (AMD EPYC 9755).", "r²SCAN relaxation of the perfect supercell, and band edges in the primitive cell, in our DFT code (156 atoms): 12 s on one H200."]}